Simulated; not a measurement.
{"series": "on bare Ir(111): MoO₂Cl₂ loses one Cl after another, the first as it arrives from the gas", "what_changes": "the number of ligands already lost", "about": "These values are gathered from the members' own records, and the series may have further members that aren't given here. A pair of members is compared in the methods that have both. The methods disagree on it if two put it in opposite orders, each by more than any stated margin, and it's otherwise too close to tell if one is within that margin. Signs are counted likewise. A percentage is null where the mean size is within the margin. Agreement between methods doesn't show that they're right.", "quantities": [{"quantity": "the barrier from the lowest earlier minimum on the surface to the saddle, in eV", "methods_and_checks": [{"for": ["0"], "about": "Plane-wave PAW DFT on slabs in the DFT code, with no zero-point terms. A learned potential proposed the structures, r²SCAN+rVV10 converged them, and any other method is a single point on those. This sort of step missed our check against measurements. Against 10 barriers from the gas to the dissociation of H₂, CH₄ and NH₃ on elemental metals, derived from experiments, r²SCAN+rVV10 was off by 0.34 eV on average (55% of their mean size), and too low in 9. Of 24 differences over 0.3 eV between those cases, r²SCAN+rVV10 had the right sign in 24, and was off by 0.26 eV (35%) on average. Most of the references are for a rigid face, where ours relaxes. That of H₂ on Ru is on the way in from the gas, where ours is a later saddle. No precursor was checked. RPBE has no dispersion term, so can put a state that dispersion binds, as it does a large adsorbed molecule, far too high. The methods' agreement is therefore also counted without it."}, {"for": ["1"], "about": "Plane-wave PAW DFT on slabs in the DFT code, with no zero-point terms. A learned potential proposed the structures, r²SCAN+rVV10 converged them, and any other method is a single point on those. This sort of step hasn't been checked against measurements. Where 17 of our saddles' energies from the gas were set against experiments, mostly for small molecules on silicon and metals, r²SCAN+rVV10 was off by 0.38 eV on average (70% of their mean size), and too low in 16. On the same structures the error was 0.30 eV (55%) in rev-vdW-DF2, 0.28 eV (51%) in RPBE. RPBE has no dispersion term, so can put a state that dispersion binds, as it does a large adsorbed molecule, far too high. The methods' agreement is therefore also counted without it."}], "members": [{"member": "0", "note": "Its own record lists a doubt. Its path starts with one bond already parted, for which no saddle was located.", "r²SCAN+rVV10": 0.04, "rev-vdW-DF2": 0.04, "RPBE": 0.01}, {"member": "1", "r²SCAN+rVV10": 0.69, "rev-vdW-DF2": 0.63, "RPBE": 0.68}], "agreement": {"margin": 0.03, "all methods but RPBE": {"on_each_member's_sign": {"agree": 2, "disagree": 0}, "on_each_pair's_order": {"agree": 1, "disagree": 0}}, "all methods": {"on_each_member's_sign": {"agree": 1, "disagree": 0, "too_close_to_tell": 1}, "on_each_pair's_order": {"agree": 1, "disagree": 0}}, "rev-vdW-DF2 against r²SCAN+rVV10": {"on_each_member's_sign": {"agree": 2, "disagree": 0}, "on_each_pair's_order": {"agree": 1, "disagree": 0}, "mean_difference": -0.03, "mean_absolute_difference_as_percent_of_the_mean_size": 8.2, "mean_absolute_difference_in_changes_between_members_as_percent_of_their_mean_size": 9.2}, "RPBE against r²SCAN+rVV10": {"on_each_member's_sign": {"agree": 1, "disagree": 0, "too_close_to_tell": 1}, "on_each_pair's_order": {"agree": 1, "disagree": 0}, "mean_difference": -0.02, "mean_absolute_difference_as_percent_of_the_mean_size": 5.5, "mean_absolute_difference_in_changes_between_members_as_percent_of_their_mean_size": 3.1}}}, {"quantity": "the largest rise on the whole way from the reactants to the products, any desorption included, in eV", "methods_and_checks": [{"for": ["0"], "about": "Plane-wave PAW DFT on slabs in the DFT code, with no zero-point terms. A learned potential proposed the structures, r²SCAN+rVV10 converged them, and any other method is a single point on those. This sort of step missed our check against measurements. Against 10 barriers from the gas to the dissociation of H₂, CH₄ and NH₃ on elemental metals, derived from experiments, r²SCAN+rVV10 was off by 0.34 eV on average (55% of their mean size), and too low in 9. Of 24 differences over 0.3 eV between those cases, r²SCAN+rVV10 had the right sign in 24, and was off by 0.26 eV (35%) on average. Most of the references are for a rigid face, where ours relaxes. That of H₂ on Ru is on the way in from the gas, where ours is a later saddle. No precursor was checked. RPBE has no dispersion term, so can put a state that dispersion binds, as it does a large adsorbed molecule, far too high. The methods' agreement is therefore also counted without it."}, {"for": ["1"], "about": "Plane-wave PAW DFT on slabs in the DFT code, with no zero-point terms. A learned potential proposed the structures, r²SCAN+rVV10 converged them, and any other method is a single point on those. This sort of step hasn't been checked against measurements. Where 17 of our saddles' energies from the gas were set against experiments, mostly for small molecules on silicon and metals, r²SCAN+rVV10 was off by 0.38 eV on average (70% of their mean size), and too low in 16. On the same structures the error was 0.30 eV (55%) in rev-vdW-DF2, 0.28 eV (51%) in RPBE. RPBE has no dispersion term, so can put a state that dispersion binds, as it does a large adsorbed molecule, far too high. The methods' agreement is therefore also counted without it."}], "members": [{"member": "0", "note": "Its own record lists a doubt. Its path starts with one bond already parted, for which no saddle was located.", "r²SCAN+rVV10": 0.04, "rev-vdW-DF2": 0.04, "RPBE": 0.01}, {"member": "1", "r²SCAN+rVV10": 0.69, "rev-vdW-DF2": 0.63, "RPBE": 0.68}], "agreement": {"margin": 0.03, "all methods but RPBE": {"on_each_member's_sign": {"agree": 2, "disagree": 0}, "on_each_pair's_order": {"agree": 1, "disagree": 0}}, "all methods": {"on_each_member's_sign": {"agree": 1, "disagree": 0, "too_close_to_tell": 1}, "on_each_pair's_order": {"agree": 1, "disagree": 0}}, "rev-vdW-DF2 against r²SCAN+rVV10": {"on_each_member's_sign": {"agree": 2, "disagree": 0}, "on_each_pair's_order": {"agree": 1, "disagree": 0}, "mean_difference": -0.03, "mean_absolute_difference_as_percent_of_the_mean_size": 8.2, "mean_absolute_difference_in_changes_between_members_as_percent_of_their_mean_size": 9.2}, "RPBE against r²SCAN+rVV10": {"on_each_member's_sign": {"agree": 1, "disagree": 0, "too_close_to_tell": 1}, "on_each_pair's_order": {"agree": 1, "disagree": 0}, "mean_difference": -0.02, "mean_absolute_difference_as_percent_of_the_mean_size": 5.5, "mean_absolute_difference_in_changes_between_members_as_percent_of_their_mean_size": 3.1}}}, {"quantity": "the reaction energy, in eV", "methods_and_checks": [{"for": ["0"], "about": "Plane-wave PAW DFT on slabs in the DFT code, with no zero-point terms. A learned potential proposed the structures, r²SCAN+rVV10 converged them, and any other method is a single point on those. This sort of step missed our check against measurements. Against 10 barriers from the gas to the dissociation of H₂, CH₄ and NH₃ on elemental metals, derived from experiments, r²SCAN+rVV10 was off by 0.34 eV on average (55% of their mean size), and too low in 9. Of 24 differences over 0.3 eV between those cases, r²SCAN+rVV10 had the right sign in 24, and was off by 0.26 eV (35%) on average. Most of the references are for a rigid face, where ours relaxes. That of H₂ on Ru is on the way in from the gas, where ours is a later saddle. No precursor was checked. RPBE has no dispersion term, so can put a state that dispersion binds, as it does a large adsorbed molecule, far too high. The methods' agreement is therefore also counted without it."}, {"for": ["1"], "about": "Plane-wave PAW DFT on slabs in the DFT code, with no zero-point terms. A learned potential proposed the structures, r²SCAN+rVV10 converged them, and any other method is a single point on those. This sort of step hasn't been checked against measurements. Where 17 of our saddles' energies from the gas were set against experiments, mostly for small molecules on silicon and metals, r²SCAN+rVV10 was off by 0.38 eV on average (70% of their mean size), and too low in 16. On the same structures the error was 0.30 eV (55%) in rev-vdW-DF2, 0.28 eV (51%) in RPBE. RPBE has no dispersion term, so can put a state that dispersion binds, as it does a large adsorbed molecule, far too high. The methods' agreement is therefore also counted without it."}], "members": [{"member": "0", "note": "Its own record lists a doubt.", "r²SCAN+rVV10": -2.7, "rev-vdW-DF2": -2.07, "RPBE": -0.38}, {"member": "1", "r²SCAN+rVV10": 0.4, "rev-vdW-DF2": 0.4, "RPBE": 0.53}], "agreement": {"margin": 0.03, "all methods but RPBE": {"on_each_member's_sign": {"agree": 2, "disagree": 0}, "on_each_pair's_order": {"agree": 1, "disagree": 0}}, "all methods": {"on_each_member's_sign": {"agree": 2, "disagree": 0}, "on_each_pair's_order": {"agree": 1, "disagree": 0}}, "rev-vdW-DF2 against r²SCAN+rVV10": {"on_each_member's_sign": {"agree": 2, "disagree": 0}, "on_each_pair's_order": {"agree": 1, "disagree": 0}, "mean_difference": 0.315, "mean_absolute_difference_as_percent_of_the_mean_size": 20.3, "mean_absolute_difference_in_changes_between_members_as_percent_of_their_mean_size": 20.3}, "RPBE against r²SCAN+rVV10": {"on_each_member's_sign": {"agree": 2, "disagree": 0}, "on_each_pair's_order": {"agree": 1, "disagree": 0}, "mean_difference": 1.23, "mean_absolute_difference_as_percent_of_the_mean_size": 79.0, "mean_absolute_difference_in_changes_between_members_as_percent_of_their_mean_size": 70.6}}}]}